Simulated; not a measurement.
{"formula": "Ba2Mo3O10", "space_group": "C2/m", "property": "band gap", "method": {"name": "HSE06, without phonons or spin–orbit coupling", "program": "dft", "known_error": "In our one test on a magnet of a 4d or 5d metal HSE06's gap was about 2 eV wider than the measured one, and in 44 magnetic insulators of 3d metals it missed by 0.7 eV on average."}, "notes": ["Those differ slightly, which adds to the error of any difference between the runs, and can by itself fail a check.", "HSE06's band edges were sought on its k-mesh, at points where the ground state's bands lie at or near their edges, and where its own levels pointed to a narrower gap. So a place that symmetry doesn't fix is usually taken from those bands, and is only rough.", "An atomic sphere holds only a third to three quarters of a 4d or 5d ion's spin.", "Coordinates of k are in the reciprocal axes of the conventional cell.", "The remaining notes are on the crystal's structure and ground state.", "The gap in r²SCAN+U may be too narrow, but a U on Mo or W can also open a gap in a crystal that is really a metal.", "r²SCAN+U can choose the wrong magnetic order, or give one to a crystal that really has none.", "A U can give moments to a compound with one d electron that really has none, as it does the metal SrVO₃, and VO₂, whose ions really pair."], "caution": "Some of these results are doubtful; see the notes after them.", "values": {"band_gap_eV": 1.33, "gap_type": "direct", "valence_top_at": "near k = (0.16, 0.47, 0.01)", "conduction_bottom_at": "near k = (0.16, 0.47, 0.01)", "least_direct_gap_eV": 1.33, "sizes_of_the_largest_moments_within_atomic_spheres_μB": {"Mo": 0.47}}, "structure": {"cell": {"a": 18.464, "b": 6.118, "c": 7.851, "beta": 113.03}, "sites": [["Ba", "4i", 0.1088, 0, 0.7203], ["Ba", "4i", 0.2106, 0, 0.3123], ["Mo", "4g", 0, 0.2384, 0], ["Mo", "4i", 0.3161, 0, 0.9856], ["Mo", "4i", 0.4215, 0, 0.5423], ["O", "4e", 0.25, 0.25, 0], ["O", "4h", 0, 0.2992, 0.5], ["O", "4i", 0.024, 0, 0.1807], ["O", "4i", 0.2735, 0, 0.7375], ["O", "4i", 0.3681, 0, 0.2473], ["O", "4i", 0.473, 0, 0.8014], ["O", "8j", 0.1027, 0.2672, 0.0194], ["O", "8j", 0.1427, 0.2744, 0.4819]], "relaxed_in": "r²SCAN+U (U = 2.7 eV on Mo)", "starting_structure": "a calculated one from the Alexandria database"}, "ground_state": {"method": "r²SCAN+U", "program": "dft", "energy_above_hull_meV_per_atom": 90, "band_gap_eV": 1.19, "magnetic_order": "antiferromagnetic"}, "notes_on_the_results": {"notes": ["HSE06 can hold up moments and open a false gap in a compound of a 4d or 5d metal that is really a metal, as many ruthenates and molybdates are.", "The remaining notes are on the crystal's structure and ground state.", "A U works against bonds between atoms of Mo or W, and favours moments in their place: in our tests with r²SCAN, it removed the pairs of MoO₂'s measured structure, and took the real La₂Mo₂O₇ from 9 to 67 meV per atom above the hull. Here such atoms have moments and lie near enough to bond, so those moments, the structure and any gap may be false, and the crystal may seem more stable than it is."]}, "run_times": {"this_property": ["HSE06 single point with band energies (30 atoms, 36 k-points, bands at 9 k-points, spin-polarised): 2.5 min on 32 vCPUs (AMD EPYC).", "PBEsol+U single point, 2 runs (30 atoms, 8 k-points, spin-polarised): 28 to 29 s each on 4 vCPUs (AMD EPYC).", "PBEsol+U search for the lowest filling of the orbitals (30 atoms, 8 k-points, spin-polarised, light settings): 76 s on 4 vCPUs (AMD EPYC).", "HSE06 single point with band energies (30 atoms, 36 k-points, bands at 9 k-points, spin-polarised): 12 min on 32 vCPUs (AMD EPYC).", "Together these used 8.1 vCPU-hours."]}}